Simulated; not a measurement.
{"formula": "InTaO4", "space_group": "Cmmm", "property": "elastic stiffness", "method": {"name": "r²SCAN, from the stresses under strains of about 1% with the atoms relaxed, at 0 K", "program": "dft", "known_error": "In our tests of r²SCAN on semiconductors and insulators without moments, the bulk modulus was typically 6% from the measured one (167 crystals), and the shear modulus 4%, mostly too high (57)."}, "notes": ["The constants are the independent ones, in Voigt's notation, with x along a and y in the plane of a and b.", "The first three moduli are a polycrystal's, as Hill's means of Reuss's and Voigt's bounds, and they give the sound speeds and the Debye temperature. The hydrostatic bulk modulus is a single crystal's, in the limit of zero pressure. The minimum conductivity is Cahill's estimate of what vibrations alone would carry in the same solid fully disordered, at high temperature, and isn't the crystal's.", "An elastically stable crystal can still have unstable vibrations.", "The values leave out spin–orbit coupling.", "The remaining notes are on the crystal's structure and ground state.", "In a wide-gap oxide of Ti, V, Nb, Ta, Mo or W, the gap in r²SCAN is typically 0 to 15% below the measured edge of absorption, by our tests."], "caution": "Some of these results are doubtful; see the notes after them.", "values": {"bulk_modulus_GPa": 199, "shear_modulus_GPa": 86.3, "young_modulus_GPa": 226, "poisson_ratio": 0.31, "elastically_stable": true, "elastic_constants_GPa": {"C11": 496, "C12": 38.5, "C13": 161, "C22": 282, "C23": 122, "C33": 470, "C44": 61.2, "C55": 119, "C66": 29.7}, "density_g_per_cm3": 8.06, "hydrostatic_bulk_modulus_GPa": 188, "bulk_modulus_bounds_GPa": [188, 210], "shear_modulus_bounds_GPa": [68.8, 104], "universal_anisotropy_index": 2.7, "bulk_over_shear_modulus": 2.31, "young_moduli_along_x_y_z_GPa": [441, 251, 375], "linear_compressibilities_along_x_y_z_per_TPa": [1.51, 2.98, 0.84], "longitudinal_sound_speed_km_per_s": 6.24, "transverse_sound_speed_km_per_s": 3.27, "mean_sound_speed_km_per_s": 3.66, "debye_temperature_K": 471, "minimum_lattice_thermal_conductivity_W_per_m_K": 1.3}, "measured": ["Measured on InTaO4 (wolframite, P2/c): bulk modulus 179 GPa."], "structure": {"cell": {"a": 6.754, "b": 6.981, "c": 3.144}, "sites": [["In", "2a", 0, 0, 0], ["Ta", "2c", 0.5, 0, 0.5], ["O", "4h", 0.2104, 0, 0.5], ["O", "4i", 0, 0.3185, 0]], "relaxed_in": "r²SCAN", "starting_structure": "a calculated one from the Alexandria database"}, "ground_state": {"method": "r²SCAN", "program": "dft", "energy_above_hull_meV_per_atom": 52, "magnetic_order": "none"}, "notes_on_the_results": {"notes": ["The crystal is so anisotropic that its polycrystal's shear modulus, and what follows from that, is only a rough guide.", "The remaining notes are on the crystal's structure and ground state.", "The crystal lies 52 meV per atom above another structure of this formula, a measured one (COD 4329321) in space group P2/c."]}, "run_times": {"this_property": ["r²SCAN relaxation in a fixed cell for the elastic constants, 7 runs (6 atoms, 252 k-points): from 9 s (2 steps) to 16 s (4 steps) on 4 vCPUs (AMD EPYC), summing to 91 s."]}}